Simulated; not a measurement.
{"material": "amorphous Ge₂₄Se₆₀S₁₆", "nominal_atomic_percent": {"Ge": 24.0, "S": 16.0, "Se": 60.0}, "how_its_cells_were_made": "A learned potential (a NEP) cooled 6 melts of about 100 atoms (starting temperature 1200 K) at 0.7 K/ps, under 0.3 GPa, and another, PET-MAD, annealed them. VASP, in r²SCAN+rVV10 without spin, then relaxed each glass's atoms and volume at 0 K. The melts were cooled under a load, which was chosen to bring six trial glasses near their measured densities. So fast a quench leaves more disorder than a real glass has, and the composition may really crystallise or unmix.", "cell": "Number 5 of 6. One cell's values scatter about the glass's.", "atoms_in_the_cell": {"Ge": 24, "S": 16, "Se": 60}, "structure": {"method": "A learned potential's quench, last relaxed in r²SCAN+rVV10 by our DFT code.", "cubic_cell_side_angstrom": 14.641, "positions_angstrom": {"Ge": [[13.5, 7.04, 3.51], [7.15, 6.99, 12.8], [5.84, 9.35, 3.73], [3.17, 0.22, 13.03], [5.14, 5.27, 0.21], [5.19, 9.14, 0.3], [4.72, 3.4, 6.09], [10.59, 13.51, 7.89], [10.59, 6.19, 3.48], [10.98, 11.38, 12.33], [11.87, 8.06, 11.13], [13.93, 7.1, 8.48], [5.93, 9.58, 7.16], [3.21, 11.5, 7.74], [2.02, 14.52, 1.68], [12.79, 0.54, 5.89], [11.48, 11.05, 1.94], [2.42, 12.58, 10.87], [0.98, 6.43, 6.1], [4.38, 6.82, 5.38], [9.75, 5.51, 12.39], [2.58, 11.62, 14.24], [4.61, 2.37, 0.69], [10.72, 13.91, 14.28]], "S": [[14.35, 5.16, 7.45], [2.98, 6.12, 6.99], [9.37, 12.3, 13.57], [4.23, 13.07, 13.9], [12.82, 10.96, 13.48], [2.4, 0.18, 10.95], [0.25, 4.54, 13.04], [13.94, 2.91, 12.25], [3.23, 4.16, 0.64], [5.24, 5.81, 12.7], [11.81, 12.97, 10.97], [11.83, 6.28, 12.5], [6.03, 1.62, 5.58], [8.63, 6.1, 14.25], [12.0, 6.74, 5.14], [1.12, 11.88, 12.55]], "Se": [[11.95, 0.09, 12.37], [1.69, 4.06, 9.98], [0.5, 7.16, 10.49], [0.06, 8.53, 6.72], [12.24, 13.22, 1.34], [3.32, 0.77, 7.61], [5.86, 11.21, 5.44], [7.62, 0.48, 8.25], [0.81, 5.72, 3.84], [1.3, 0.9, 14.33], [11.17, 11.19, 7.83], [2.5, 2.67, 6.44], [12.75, 14.57, 8.15], [9.98, 9.49, 11.4], [3.86, 9.3, 8.25], [4.91, 12.93, 8.62], [11.35, 13.9, 4.57], [4.56, 14.58, 5.8], [8.32, 6.51, 10.77], [5.56, 4.27, 8.14], [9.9, 3.16, 12.06], [2.86, 11.82, 5.39], [4.99, 4.82, 4.22], [9.54, 1.17, 0.49], [9.16, 11.05, 2.47], [4.14, 0.76, 2.39], [9.31, 10.18, 6.9], [3.01, 9.31, 13.98], [9.49, 14.45, 6.01], [12.04, 9.46, 0.24], [6.45, 7.4, 6.4], [2.25, 3.91, 12.23], [1.22, 11.96, 8.93], [14.01, 3.28, 10.1], [5.01, 1.66, 13.11], [1.62, 12.17, 1.71], [3.48, 8.54, 4.14], [8.61, 7.53, 3.57], [5.44, 10.91, 1.8], [5.64, 7.12, 1.54], [14.01, 9.03, 11.44], [0.6, 0.02, 5.23], [0.51, 12.29, 5.26], [7.7, 10.0, 8.69], [7.79, 4.15, 7.38], [12.81, 2.89, 5.53], [9.11, 14.0, 9.69], [11.91, 2.96, 3.36], [4.71, 11.95, 10.77], [11.62, 7.42, 8.86], [6.63, 3.58, 0.99], [12.51, 10.41, 3.99], [8.86, 8.87, 1.66], [8.73, 2.56, 8.75], [12.11, 6.43, 1.68], [14.4, 9.23, 3.29], [0.23, 0.8, 3.01], [10.98, 2.71, 14.11], [9.81, 3.92, 3.63], [6.78, 9.29, 13.15]]}}, "density": {"method": "The volume that VASP's r²SCAN+rVV10 gave after the learned potential's quench.", "known_error": "It was about 4% under the measured density in 32 chalcogenide glasses and films.", "g_per_cm3": 3.7}, "thermal_conductivity": {"method": "Calculated by the harmonic theory of Allen and Feldman, in r²SCAN+rVV10 without spin, by our plane-wave PAW DFT code. That relaxed the cell's atoms again at its volume, to 0.003 eV/Å, and found its force constants by perturbation theory, at 300 eV and Γ. They were interpolated to 4×4×4 wavevectors, with the long-ranged forces of the Born charges. A mode's diffusivity sums its couplings to the others by the heat flux, and we gave that sum's delta function a Gaussian's standard deviation of 0.44 meV, which is four spacings of the lower half of the modes. The modes have Bose–Einstein statistics, and the structure is frozen at every temperature. Anharmonicity, the long free paths of sound waves, any electrons' heat and a film's interfaces are left out.", "known_error": "It usually reads low, and it failed its check on changes. For about 35 chalcogenide glasses and films at room temperature, it gave a median of about 0.75 of the measured value, and 0.6 to 1.15 for eight in ten. Most bulk selenides read about 0.7, as did Ge₂Sb₂Te₅, the best-measured film, while one laboratory's films and two Te-rich glasses mostly read high. It followed the changes among bulk Ge–Ga–Se glasses, but among like tellurides it did worse than assuming none. Other temperatures are unchecked, and many such glasses soften or crystallise below 600 K.", "at_300_k_w_per_m_k": 0.129, "along_x_y_and_z_at_300_k_w_per_m_k": [0.101, 0.168, 0.119], "by_temperature_w_per_m_k": {"100 K": 0.116, "150 K": 0.123, "200 K": 0.127, "250 K": 0.128, "300 K": 0.129, "400 K": 0.13, "500 K": 0.131, "600 K": 0.131}}, "dielectric_response": {"method": "Perturbation theory in r²SCAN+rVV10 by our DFT code, on one shifted k-point, with the ions' part from the harmonic modes at Γ. One soft mode can dominate that part in a cell.", "known_error": "These weren't checked against measurements, and defect levels in a quenched cell's gap can inflate them. In 99 chalcogenide cells the electronic constant was a median 6% above that of a method in VASP, and the static one 9%.", "electronic_dielectric_constant": 5.53, "static_dielectric_constant": 7.59, "mean_born_charges_e": {"Ge": 2.36, "S": -1.22, "Se": -0.62}}, "run_times": ["r²SCAN+rVV10 relaxation, perturbation theory with a field and Allen–Feldman sums in our DFT code (100 atoms): 944 s on 16 vCPUs (AMD EPYC)."]}